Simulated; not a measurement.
{"film": "Al3Sc", "face": "Al₃Sc(111)", "precursor": "Sc(N(CH3)2)3", "co_reactants": ["AlH(CH3)2"], "about": "A calculated cycle of thermal atomic layer deposition (ALD), in growth on one face of the film itself, so it says nothing of nucleation on another material. Its values are calculated, and use a measurement only where they say so. The precursor and the process may never have been tried, and volatility wasn't calculated. * marks an adsorbed species, (g) a gas and (s) a solid. Formulas show which atoms are joined, and no multiple bonds.", "caveat": "In rev-vdW-DF2's tests of this slab with Cl, CO and an adatom, a finer k-mesh than the energies' moved an energy of adsorption by up to 0.03 eV (2.3%), a wider cell (where the site was the same) by 0.04 eV (2.8%), and more held layers by 0.11 eV (7.6%), where the percentages are of those energies' mean size.", "series": ["Thermal ALD on Al₃Sc(111) with AlH(CH3)2, in which the metal's precursor changes", "Thermal ALD on Al₃Sc(111) from Sc(N(CH3)2)3, in which the co-reactant changes", "Thermal ALD from Sc(N(CH3)2)3 and AlH(CH3)2, in which the film or its face changes"], "conditions": "Sc(N(CH3)2)3 at 10 Pa for 2 s, then AlH(CH3)2 at 100 Pa for 10 s, each followed by 5 s in vacuum. Single Sc(N(CH3)2)3 units are in equilibrium with larger molecules, which are taken to land as such units with no barrier. Single AlH(CH3)2 units are in equilibrium with larger molecules, which are taken to land as such units with no barrier.", "method": {"slab": "The slab was cut from the crystal at rev-vdW-DF2's lattice (a = 4.094 Å), and is 7.3 Å thick, with its lowest 50% of atoms held and Al and Sc outermost. In rev-vdW-DF2 it had the lowest surface energy of 9 endings of 5 low-index faces that aren't polar, each in its smallest cell, at chemical potentials midway between those of the film's equilibria with its two neighbouring solids.", "dft": "Plane-wave PAW DFT in our DFT code. Each adsorbed fragment and each step was calculated alone on a slab about 11 to 14 Å wide. Learned potentials proposed poses and paths, and rev-vdW-DF2 gave the structures and the adsorbates' harmonic vibrations. r²SCAN+rVV10, optB88-vdW and RPBE are single points on those. optB88-vdW is close kin to rev-vdW-DF2, so their agreement shows little. RPBE has no dispersion, and can leave a molecule unbound on those structures, which acts as a false barrier to its landing, so its kinetics means little for bulky precursors.", "network": "The steps were listed by rule: the loss of each ligand, the scissions of small fragments, chosen transfers of H and of ligands, and the ways to volatile products. A step outside that list may be faster. A metal complex or silane that any of our cycles doses is taken only in the pose in which it lands, even where a step makes it on the face. Some have a form that is lower by 0.2 to about 2 eV, so such a step can be far too slow. A larger ligand breaks down only by the one or two routes that a rough search with the learned potential PET-MAD found easiest, and takes H in one order. That choice matters: for one Ru precursor, adding other cycles' carbon fragments cut the growth 7 to 600 times, and the precursor's own deposition thousands of times. The co-reactant by itself runs on all this cycle's steps, which depend on the precursor's ligands, so its own deposit, and whether growth counts as self-limited, can differ greatly between cycles on one face.", "rates": "Harmonic transition-state theory, on the adsorbates' own modes less a saddle's lowest, with those under 50 cm⁻¹ raised to that, and ideal gases with their full entropy. There's no tunnelling, and equivalent paths count once. Diffusion and a molecule's landing in its adsorbed state are assumed to have no barrier. An atom joins or leaves a solid, with no barrier, as a bare adatom. On a flat face a lone one usually lies well above the solid, so the last ligand may leave more easily at a real step or island. A metal atom can also do so with one of the face's O, as at a kink, and in a further run with one halogen. Either can give etching, which may or may not be real. Where DFT's layers of a compound film's own elements, or of Al or Zn, gather into islands, atoms also pass straight between those and the solids, which can speed etching as well as growth, though a step's values are a lone adatom's. Other atoms first have to leave theirs.", "simulation": "Our own mean-field rate equations, with 15 sites a nm² and nothing fitted to measurements, ran from the clean face for up to 100 cycles. Residues can go on building up for thousands, so even a growth that isn't marked as still changing may later fall, or stop. By-products never return, one with a metal, Si or B but no C or H leaves no faster than its vapour pressure in that functional allows (where it isn't also a reactant, and the calculated solids and 100 Pa of O2 can make it up; RPBE's is often many powers of ten above the others', and can give false etching), and the face keeps its structure. In a cycle, residues stay on top and block the face, and a solid that their chemical potentials favour is only noted. The precursor was also run by itself, on the steps that all its cycles on this face share, and once more with its metal's carbides, nitrides, oxides and phosphides free to grow and one atomic layer of the film within reach. Any carbon of its own can also become graphite, with no barrier, in a third such run, and in no other. In those three its own O, and its N except on a nitride, are crowded as its other fragments are. No other solid has a surface of its own, so the model can miss the growth of an oxide that ends a real window. The cycles ended sooner only where they repeated exactly, or were very slow to integrate. Any others are marked as still changing if their deposit varied by over 5% plus 0.005 atoms a nm² in the last 30, unless they swing. A swing's mean can depend on the time steps. The metal and each calculated compound of the film's two elements can grow, with no barrier to nucleation or to mixing, though a bare metal atom reaches a compound only through its pure solid, and one atomic layer of the earlier film can react in each cycle, or in the whole of a reactant's run by itself. Many windows rest on that depth. Bare foreign adatoms that are under 1e-20 a site name no solid, unless the face also holds islands of them, or bare carbon chains.", "crowding": "A fragment's binding weakens as in DFT's layers of it, or of one with the same two or more atoms other than H, and steeply beyond the densest, which a small cell can make too sharp for a large ligand. Any other, and NH3, is raised by the layer's spreading pressure times its van der Waals footprint, and if it's volatile by at most its binding. Any attraction in DFT's layers is left out, unless single atoms gather into islands. A gas with a calculated vapour pressure counts as volatile above 1e-4 Pa, a sharp switch that can itself start or stop the growth. Only this cycle's own layers lend their curves, so another cycle on this face may crowd the same fragment differently. A molecule that may lie on top of the layer takes almost no room, so one that evaporates slowly can pile up past a layer. A metal complex's saddle is raised as its reactants are, and any other by the mean of its two sides. There are no hydrogen bonds between unlike species, so NH3 and H2O are hindered too much. In 5678 of our rev-vdW-DF2 calculations of a fragment or a saddle in a layer of another, made after this rule was chosen, the mean rise was 0.52 eV, and 0.80 eV by this rule, whose mean error was 0.50 eV (77% of the rises' mean size). 40% of those layers were of O, CO, Cl or F, and 75% on pure metals. A full layer can jam, since a step's products need their whole size in it, which can give a false lack of growth. Growth can be very sensitive to those sizes: making one residue 7% smaller cut one cycle's a hundredfold, and giving fragments that differ only in H their own sizes, in place of one, moved some onsets by over 200 K, in several functionals alike. The model also assumes that H crowds only H, that bare metal atoms crowd only each other, that a co-reactant's own O, N, halogen, Si, B, Al or Zn species crowd only each other (but for O beside a halide or oxide precursor), and that all the rest crowd each other. In DFT's layers those groups do crowd each other. The assumption stands in for a real layer's defects and for reactions on top of it, so the groups' amounts can add up to more than a real face holds. One further run has a single group. Where a layer was calculated in two cells, and its lone fragment binds more strongly in the wider one than in the narrower, that gain is left out, as is any smaller repulsion."}, "checks_against_measurements": ["This model missed our pass mark against published processes (70% of each outcome right, and temperatures within 50 K, better than guessing their median and 75% in order). So did an earlier version, whose cases guided its changes. It ran at its own doses, on flat faces, and is fitted to no case, but wasn't built blind to any. Growth counted, self-limited or not, at any temperature that the paper tried, unless one foreign solid stayed favoured. The figures are rev-vdW-DF2's. Its new cases are too few for a pass. Of 6 processes that grew the metal, it grew it in 3, but all of those are just old cases with one more dose. In 6 that grew an oxide or a nitride, it grew no metal, but nothing else either. For 7 precursors, its temperatures of decomposition were a mean 219 K from the published ones (42% of the absolute temperature; +162 K with its sign), or 120 K (23%; +40 K) if their carbon can become graphite, against 85 K for guessing their median. Many of the published ones are only upper bounds, and one is disputed. On the old cases, which are no test of the changes, it grew the metal in 19 of the 24 that did (RPBE in 4, and rev-vdW-DF2 in 2 if every adsorbate crowds every other), and wrongly in 3 of the 11 that didn't. It was off by 78 K (16%; +58 K) in 18 lowest reported temperatures of growth, against 47 K for guessing, and by 267 K (50%; +255 K) in 8 of decomposition, or 126 K (24%; +37 K) with graphite, against 86 K. Temperatures outside 50 to 650 °C count as those ends, and without graphite 9 of the 15 precursors didn't decompose below 650 °C. Most of the processes that grew the metal burn the ligands of Ru, Rh or Ir, and none confirms the model's growth from a chloride, or of a silicide or an aluminide.", "Against the tabulated enthalpies of 26 whole reactions of 12 precursors (halides, carbonyls and RuO₄), for each molecule of precursor, the mean absolute error was 1.57 eV (47% of the mean size) in rev-vdW-DF2, 1.59 (47%) in r²SCAN+rVV10, 1.94 (57%) in optB88-vdW and 1.76 (52%) in RPBE. Every one was too far uphill in every method, so the methods' spread doesn't show this error. VASP repeated three of them in all but RPBE, and was a further 0.05 to 0.36 eV uphill (2% to 13% of the error). In rev-vdW-DF2, 93 differences between them of over 0.3 eV (5.1 on average) were 15% off, and 95% had the right sign. So rev-vdW-DF2 missed our pass mark (0.5 eV and 15%). For 3 that burn two precursors' ligands, the mean absolute error was 5.53 eV (8.9% of the mean size) in rev-vdW-DF2, 4.46 (7.1%) in r²SCAN+rVV10, 5.67 (9.1%) in optB88-vdW and 4.88 (7.8%) in RPBE. So rev-vdW-DF2 missed our pass mark (the same).", "Against 15 barriers of small molecules on Ru, Rh, Ir and NiAl, derived from measurements (three are those of functionals that match molecular beams, one of them RPBE), the mean absolute error was 0.41 eV (46% of the mean size) in rev-vdW-DF2, 0.50 (55%) in r²SCAN+rVV10, 0.35 (39%) in optB88-vdW and 0.16 (18%) in RPBE. On average rev-vdW-DF2 put the 7 from the gas 0.56 eV (77%) too low, the 5 splittings on the surface 0.29 eV (31%) too low and the 3 recombinations 0.28 eV (22%) too high. In rev-vdW-DF2, 29 differences between them of over 0.2 eV (0.87 on average) were 58% off, and 86% had the right sign. So rev-vdW-DF2 missed our pass mark (0.2 eV and 25%, with differences under 50% off and 85% right in sign). RPBE met it. Trends between faces are barely tested. No measured case had a halogen, a precursor or a large ligand, or was on Mo or a silicide.", "Against 9 binding energies of H, O and small molecules on Ru, Rh and Ir, derived from measurements, the mean absolute error was 0.33 eV (29% of the mean size) in rev-vdW-DF2, 0.49 (43%) in r²SCAN+rVV10, 0.33 (29%) in optB88-vdW and 0.29 (25%) in RPBE. In rev-vdW-DF2, all of them were too strong. RPBE's error is mostly that of NH₃ and two alkanes, which it binds too weakly or not at all. In rev-vdW-DF2, 7 differences between them of over 0.2 eV (0.61 on average) were 25% off, and 100% had the right sign. So rev-vdW-DF2 missed our pass mark (0.2 eV and 25%, with differences under 50% off and 85% right in sign). Trends between faces are barely tested. No measured case had a halogen, a precursor or a large ligand, or was on Mo or a compound."], "this_network": {"fragments": 60, "steps": {"with a saddle": 97, "with no saddle on their lowest proposed path": 1}, "layers": 15}, "how_steps_are_given": "Each functional's list is the reaction energy and the barrier (electronic, in eV), and log10 of the rate constant per second at 200, 300 and 400 °C. All are for the bare face, and count from reactants that lie apart, so crowding changes them. A rate is the constant times each reactant's coverage, and a landing's is for one site at its dose's pressure. The bonds and the prefactor are rev-vdW-DF2's, and the prefactor goes with the electronic barrier at 300 °C. The lists of fastest steps rank only scissions, chosen transfers and desorption, and not additions or most other reverse steps, which may be faster.", "cycle": {"simulation": "rev-vdW-DF2's at 400 °C", "outcome": "the cycles deposit an excess of the co-reactant's metal, with solid C favoured; the co-reactant by itself, from the clean face, goes on depositing its own metal", "route": "A closed route for one unit of film, which doesn't run at any useful rate. It's pieced together from the commonest steps in any of that simulation's cycles, with a preference for taking up a co-reactant and for ordinary by-products.", "net": {"reaction": "Sc(N(CH3)2)3(g) + 3/2 [AlH(CH3)2]2(g) → Al3Sc(s) + 9/2 C2H4(g) + 3 HCN(g) + 9 H2(g)", "electronic energy, and free energy at 200, 300 and 400 °C with each gas at 1 bar, in eV": {"rev-vdW-DF2": [10.48, 0.34, -1.4, -3.15], "r²SCAN+rVV10": [11.78, 1.64, -0.1, -1.85], "optB88-vdW": [10.75, 0.61, -1.13, -2.88], "RPBE": [9.43, -0.71, -2.45, -4.2]}, "agreement": "The functionals agree on the sign at 300 °C, where they differ by up to 2.35 eV, or 185% of its mean size.", "by_other_methods": {"about": "Enthalpy at 298 K, partly from measurement. The gases and the solid's free atoms are in each method, in Gaussians, with rev-vdW-DF2's vibrations. The atoms condense by their elements' measured enthalpies of sublimation (CRC Handbook, 2000), and a compound forms from its elements in rev-vdW-DF2. It has no spin–orbit coupling, whose lowering of a heavy atom would put deposition further downhill. No rate or simulation uses it. Against the tabulated enthalpies of 12 reductions of gaseous halides and oxides by H₂, the mean absolute error was 0.46 eV (20% of the mean size) in ωB97M-V, 0.55 (23%) in ωB97M(2) and 0.35 (15%) in CCSD(T). So ωB97M-V missed our pass mark (0.5 eV and 15%). On the 26 reactions by which the slabs' methods were checked, the mean absolute error was 0.72 eV (21% of the mean size) in ωB97M-V, 0.85 (25%) in ωB97M(2) and 0.32 (9.4%) in CCSD(T). On the 3 that burn ligands, the mean absolute error was 1.68 eV (2.7% of the mean size) in ωB97M-V, 1.68 (2.7%) in ωB97M(2) and 0.32 (2.1%) in CCSD(T) (on the 1 that gave a value). No scored case had Rh or Ir.", "enthalpy_at_25_°C_eV": {"CCSD(T)": 8.46, "ωB97M-V": 9.03, "ωB97M(2)": 8.76}}}, "doses": [{"dose": "Sc(N(CH3)2)3", "sum": "Sc(N(CH3)2)3(g) + 3 Al* → Al3Sc(s) + 9 H2(g) + 3 C2* + 3 N*", "steps": [{"step": "Sc(N(CH3)2)3(g) → Sc(N(CH3)2)3*", "rev-vdW-DF2": [-2.76, 0.0, -2.1, 0.1, 1.5], "r²SCAN+rVV10": [-2.94, 0.0, -3.2, -0.9, 0.7], "optB88-vdW": [-2.93, 0.0, -3.0, -0.7, 0.9], "RPBE": [-0.75, 0.0, 3.2, 2.7, 1.9]}, {"step": "Sc(N(CH3)2)3* → Sc(CH3NCH2)(N(CH3)2)2* + H*", "rev-vdW-DF2": [-0.02, 0.75, 6.7, 7.8, 8.6], "r²SCAN+rVV10": [-0.12, 0.79, 6.2, 7.4, 8.3], "optB88-vdW": [0.06, 0.81, 6.0, 7.3, 8.1], "RPBE": [0.18, 0.91, 5.0, 6.4, 7.4], "bonds_at_the_saddle": "C–H 1.75 Å", "log10_prefactor": 14.4}, {"step": "Sc(CH3NCH2)(N(CH3)2)2* → Sc(N(CH3)2)2* + CH3NCH2*", "rev-vdW-DF2": [-0.26, 0.42, 8.5, 9.3, 9.9], "r²SCAN+rVV10": [-0.31, 0.44, 8.3, 9.1, 9.7], "optB88-vdW": [-0.23, 0.44, 8.4, 9.2, 9.8], "RPBE": [-0.18, 0.24, 10.4, 10.9, 11.2], "bonds_at_the_saddle": "Sc–N 3.30 Å", "log10_prefactor": 13.0}, {"step": "Sc(N(CH3)2)2* → Sc(CH3NCH2)(N(CH3)2)* + H*", "rev-vdW-DF2": [-0.03, 0.82, 5.8, 7.1, 8.0], "r²SCAN+rVV10": [-0.05, 0.89, 5.1, 6.5, 7.5], "optB88-vdW": [-0.02, 0.86, 5.4, 6.7, 7.7], "RPBE": [0.16, 0.94, 4.5, 6.0, 7.1], "bonds_at_the_saddle": "C–H 1.78 Å", "log10_prefactor": 14.3}, {"step": "Sc(CH3NCH2)(N(CH3)2)* → Sc(N(CH3)2)* + CH3NCH2*", "rev-vdW-DF2": [0.2, 1.0, 1.9, 3.8, 5.1], "r²SCAN+rVV10": [0.15, 1.1, 0.8, 2.9, 4.3], "optB88-vdW": [0.24, 1.0, 1.9, 3.8, 5.1], "RPBE": [0.24, 1.03, 1.6, 3.6, 4.9], "bonds_at_the_saddle": "Sc–C 2.81 Å", "log10_prefactor": 12.6}, {"step": "Sc(N(CH3)2)* → Sc(CH3NCH2)* + H*", "rev-vdW-DF2": [0.01, 0.9, 4.7, 6.2, 7.2], "r²SCAN+rVV10": [0.04, 1.02, 3.5, 5.2, 6.4], "optB88-vdW": [0.01, 0.91, 4.6, 6.1, 7.1], "RPBE": [0.17, 0.99, 3.8, 5.4, 6.6], "bonds_at_the_saddle": "C–H 1.86 Å", "log10_prefactor": 14.1}, {"step": "Sc(CH3NCH2)* → Sc* + CH3NCH2*", "rev-vdW-DF2": [0.44, 0.98, 2.2, 4.0, 5.3], "r²SCAN+rVV10": [0.44, 1.04, 1.6, 3.5, 4.8], "optB88-vdW": [0.45, 0.96, 2.4, 4.2, 5.4], "RPBE": [0.53, 1.08, 1.2, 3.1, 4.5], "bonds_at_the_saddle": "Sc–N 2.21 Å", "log10_prefactor": 12.6}, {"step": "CH3NCH2* → CH3NCH* + H*", "times": "3", "rev-vdW-DF2": [0.09, 0.61, 7.7, 8.7, 9.3], "r²SCAN+rVV10": [0.1, 0.67, 7.1, 8.2, 8.9], "optB88-vdW": [0.07, 0.63, 7.5, 8.5, 9.2], "RPBE": [0.13, 0.65, 7.3, 8.3, 9.0], "bonds_at_the_saddle": "C–H 1.62 Å", "log10_prefactor": 14.1}, {"step": "CH3NCH* → CH3N* + CH*", "times": "3", "rev-vdW-DF2": [-0.6, 0.8, 5.4, 6.7, 7.7], "r²SCAN+rVV10": [-0.79, 0.77, 5.6, 6.9, 7.9], "optB88-vdW": [-0.72, 0.73, 6.0, 7.3, 8.2], "RPBE": [-0.42, 0.94, 3.8, 5.5, 6.6], "bonds_at_the_saddle": "C–N 2.02 Å", "log10_prefactor": 13.7}, {"step": "CH3N* → CH2N* + H*", "times": "3", "rev-vdW-DF2": [0.66, 0.95, 4.4, 5.9, 7.0], "r²SCAN+rVV10": [0.74, 1.02, 3.7, 5.3, 6.4], "optB88-vdW": [0.65, 0.98, 4.1, 5.6, 6.7], "RPBE": [0.72, 1.02, 3.6, 5.3, 6.4], "bonds_at_the_saddle": "C–H 1.79 Å", "log10_prefactor": 14.2}, {"step": "CH2N* → CH2* + N*", "times": "3", "rev-vdW-DF2": [-0.75, 1.14, 1.6, 3.6, 5.0], "r²SCAN+rVV10": [-0.88, 1.18, 1.1, 3.2, 4.6], "optB88-vdW": [-0.86, 1.06, 2.4, 4.2, 5.5], "RPBE": [-0.61, 1.25, 0.4, 2.6, 4.1], "bonds_at_the_saddle": "C–N 2.21 Å", "log10_prefactor": 13.5}, {"step": "CH2* → CH* + H*", "times": "3", "rev-vdW-DF2": [0.47, 1.29, 1.1, 3.2, 4.7], "r²SCAN+rVV10": [0.41, 1.38, 0.0, 2.3, 4.0], "optB88-vdW": [0.41, 1.29, 1.0, 3.2, 4.7], "RPBE": [0.58, 1.33, 0.6, 2.8, 4.4], "bonds_at_the_saddle": "C–H 1.71 Å", "log10_prefactor": 14.5}, {"step": "2 CH* → C2H2*", "times": "3", "rev-vdW-DF2": [-0.45, 0.61, 6.1, 7.3, 8.1], "r²SCAN+rVV10": [-0.24, 0.81, 3.9, 5.5, 6.5], "optB88-vdW": [-0.34, 0.67, 5.4, 6.7, 7.6], "RPBE": [-0.64, 0.54, 6.8, 7.9, 8.6], "bonds_at_the_saddle": "C–C 2.39 Å", "log10_prefactor": 12.6}, {"step": "C2H2* → CHC* + H*", "times": "3", "rev-vdW-DF2": [0.38, 1.45, -0.4, 2.0, 3.7], "r²SCAN+rVV10": [0.25, 1.52, -1.2, 1.4, 3.2], "optB88-vdW": [0.35, 1.47, -0.7, 1.8, 3.5], "RPBE": [0.59, 1.52, -1.3, 1.3, 3.1], "bonds_at_the_saddle": "C–H 1.57 Å", "log10_prefactor": 14.7}, {"step": "CHC* → C2* + H*", "times": "3", "rev-vdW-DF2": [-0.21, 0.88, 5.0, 6.4, 7.5], "r²SCAN+rVV10": [-0.19, 1.01, 3.7, 5.4, 6.5], "optB88-vdW": [-0.26, 0.89, 4.9, 6.4, 7.4], "RPBE": [-0.07, 0.99, 3.9, 5.5, 6.7], "bonds_at_the_saddle": "C–H 1.58 Å", "log10_prefactor": 14.2}, {"step": "2 H* → H2*", "times": "9", "note": "Its top is the highest of several saddles.", "rev-vdW-DF2": [0.59, 1.05, 2.3, 4.3, 5.6], "r²SCAN+rVV10": [0.71, 1.14, 1.3, 3.5, 4.9], "optB88-vdW": [0.6, 1.1, 1.8, 3.8, 5.2], "RPBE": [0.52, 1.03, 2.5, 4.4, 5.8], "bonds_at_the_saddle": "H–H 1.01 Å", "log10_prefactor": 13.5}, {"step": "H2* → H2(g)", "times": "9", "rev-vdW-DF2": [0.28, 0.28, 11.8, 12.1, 12.3], "r²SCAN+rVV10": [0.3, 0.3, 11.5, 11.9, 12.2], "optB88-vdW": [0.27, 0.27, 11.9, 12.2, 12.4], "RPBE": [0.09, 0.09, 13.0, 13.1, 13.1], "log10_prefactor": 14.6}, {"step": "Sc* → Sc(s)", "reaction_energy_eV": {"rev-vdW-DF2": -0.43, "r²SCAN+rVV10": -0.4, "optB88-vdW": -0.45, "RPBE": -0.41}}, {"step": "Sc(s) + Al* → ScAl(s)", "reaction_energy_eV": {"rev-vdW-DF2": -1.0, "r²SCAN+rVV10": -1.02, "optB88-vdW": -0.94, "RPBE": -0.97}}, {"step": "1/2 ScAl(s) + Al* → 1/2 Al3Sc(s)", "times": "2", "reaction_energy_eV": {"rev-vdW-DF2": -0.53, "r²SCAN+rVV10": -0.54, "optB88-vdW": -0.47, "RPBE": -0.54}}]}, {"dose": "AlH(CH3)2", "sum": "3/2 [AlH(CH3)2]2(g) + 3 C2* + 3 N* → 3 Al* + 9/2 C2H4(g) + 3 HCN(g)", "steps": [{"step": "[AlH(CH3)2]2(g) → 2 AlH(CH3)2*", "times": "3/2", "rev-vdW-DF2": [-1.7, 0.0, 4.8, 4.4, 2.9], "r²SCAN+rVV10": [-1.87, 0.0, 4.9, 4.8, 4.2], "optB88-vdW": [-1.62, 0.0, 4.8, 4.5, 3.1], "RPBE": [-0.42, 0.0, 4.7, 2.9, 0.8]}, {"step": "AlH(CH3)2* → AlH(CH3)* + CH3*", "times": "3", "rev-vdW-DF2": [-0.2, 0.45, 7.7, 8.6, 9.2], "r²SCAN+rVV10": [-0.18, 0.53, 6.8, 7.9, 8.6], "optB88-vdW": [-0.2, 0.42, 8.0, 8.8, 9.4], "RPBE": [-0.15, 0.44, 7.8, 8.7, 9.3], "bonds_at_the_saddle": "Al–C 2.63 Å", "log10_prefactor": 12.5}, {"step": "AlH(CH3)* → Al(CH3)* + H*", "times": "3", "note": "Its lowest proposed path had no saddle. Any further barrier is the height of a pose on that path over the lowest one.", "rev-vdW-DF2": [-0.04, 0.4, 9.5, 10.2, 10.8], "r²SCAN+rVV10": [-0.17, 0.31, 10.4, 11.0, 11.4], "optB88-vdW": [-0.02, 0.42, 9.2, 10.0, 10.6], "RPBE": [-0.08, 0.37, 9.7, 10.4, 10.9], "log10_prefactor": 13.7}, {"step": "Al(CH3)* → Al* + CH3*", "times": "3", "rev-vdW-DF2": [0.27, 1.21, 1.0, 3.1, 4.7], "r²SCAN+rVV10": [0.29, 1.36, -0.7, 1.8, 3.5], "optB88-vdW": [0.29, 1.19, 1.2, 3.3, 4.8], "RPBE": [0.53, 1.39, -0.9, 1.6, 3.3], "bonds_at_the_saddle": "Al–C 3.01 Å", "log10_prefactor": 13.8}, {"step": "CH3* → CH2* + H*", "times": "6", "rev-vdW-DF2": [-0.32, 0.99, 3.8, 5.4, 6.5], "r²SCAN+rVV10": [-0.38, 1.02, 3.5, 5.1, 6.3], "optB88-vdW": [-0.34, 1.04, 3.2, 4.9, 6.1], "RPBE": [-0.17, 1.11, 2.5, 4.3, 5.6], "bonds_at_the_saddle": "C–H 1.59 Å", "log10_prefactor": 14.1}, {"step": "CH2* → CH* + H*", "times": "9/2", "values": "as above"}, {"step": "C2* + H* → CHC*", "times": "3", "rev-vdW-DF2": [0.21, 1.09, 1.6, 3.6, 5.0], "r²SCAN+rVV10": [0.19, 1.19, 0.6, 2.8, 4.3], "optB88-vdW": [0.26, 1.14, 1.1, 3.2, 4.7], "RPBE": [0.07, 1.06, 1.9, 3.9, 5.3], "bonds_at_the_saddle": "C–H 1.58 Å", "log10_prefactor": 13.2}, {"step": "CHC* + H* → C2H2*", "times": "3", "rev-vdW-DF2": [-0.38, 1.07, 2.3, 4.2, 5.6], "r²SCAN+rVV10": [-0.25, 1.27, 0.1, 2.5, 4.1], "optB88-vdW": [-0.35, 1.12, 1.7, 3.8, 5.2], "RPBE": [-0.59, 0.94, 3.7, 5.4, 6.6], "bonds_at_the_saddle": "C–H 1.57 Å", "log10_prefactor": 13.6}, {"step": "C2H2* + H* → CH2CH*", "times": "3", "rev-vdW-DF2": [0.28, 0.72, 5.4, 6.8, 7.7], "r²SCAN+rVV10": [0.3, 0.78, 4.7, 6.2, 7.2], "optB88-vdW": [0.32, 0.78, 4.8, 6.2, 7.3], "RPBE": [0.27, 0.73, 5.3, 6.6, 7.6], "bonds_at_the_saddle": "C–H 1.44 Å", "log10_prefactor": 13.1}, {"step": "CH2* + CH* → CH2CH*", "times": "3/2", "rev-vdW-DF2": [0.3, 1.27, -0.4, 1.9, 3.6], "r²SCAN+rVV10": [0.48, 1.43, -2.2, 0.5, 2.4], "optB88-vdW": [0.39, 1.33, -1.1, 1.4, 3.1], "RPBE": [0.21, 1.19, 0.4, 2.6, 4.2], "bonds_at_the_saddle": "C–C 2.20 Å", "log10_prefactor": 13.1}, {"step": "CH2CH* + H* → C2H4*", "times": "9/2", "rev-vdW-DF2": [-0.2, 0.81, 4.3, 5.8, 6.9], "r²SCAN+rVV10": [-0.21, 0.88, 3.6, 5.2, 6.4], "optB88-vdW": [-0.18, 0.85, 3.9, 5.5, 6.6], "RPBE": [-0.33, 0.76, 4.8, 6.3, 7.3], "bonds_at_the_saddle": "C–H 1.74 Å", "log10_prefactor": 13.0}, {"step": "C2H4* → C2H4(g)", "times": "9/2", "rev-vdW-DF2": [0.99, 0.99, 6.5, 8.3, 9.5], "r²SCAN+rVV10": [1.14, 1.14, 4.9, 6.9, 8.3], "optB88-vdW": [0.96, 0.96, 6.8, 8.5, 9.7], "RPBE": [0.26, 0.26, 13.0, 13.1, 13.1], "log10_prefactor": 17.0}, {"step": "CH* + N* → HCN*", "times": "3", "rev-vdW-DF2": [0.53, 1.12, 1.4, 3.5, 5.0], "r²SCAN+rVV10": [0.58, 1.2, 0.6, 2.9, 4.4], "optB88-vdW": [0.65, 1.18, 0.8, 3.0, 4.6], "RPBE": [0.47, 1.19, 0.7, 2.9, 4.5], "bonds_at_the_saddle": "C–N 2.14 Å", "log10_prefactor": 13.4}, {"step": "HCN* → HCN(g)", "times": "3", "rev-vdW-DF2": [1.74, 1.74, -1.3, 1.8, 4.1], "r²SCAN+rVV10": [1.94, 1.94, -3.4, 0.1, 2.6], "optB88-vdW": [1.8, 1.8, -2.0, 1.3, 3.6], "RPBE": [0.9, 0.9, 7.7, 9.3, 10.4], "log10_prefactor": 17.1}]}]}, "competing_reactions": {"fastest_steps_of_each_reactant_and_ligand": {"Sc(N(CH3)2)3*": [{"step": "Sc(N(CH3)2)3* → Sc(CH3NCH2)(N(CH3)2)2* + H*", "values": "as above"}, {"step": "Sc(N(CH3)2)3* → Sc(N(CH3)2)2* + N(CH3)2*", "rev-vdW-DF2": [0.18, 0.74, 6.0, 7.3, 8.3], "r²SCAN+rVV10": [0.12, 0.74, 6.0, 7.3, 8.3], "optB88-vdW": [0.27, 0.82, 5.2, 6.6, 7.7], "RPBE": [0.24, 0.48, 8.8, 9.6, 10.2], "bonds_at_the_saddle": "Sc–N 3.93 Å", "log10_prefactor": 13.8}, {"step": "Sc(N(CH3)2)3* + H* → Sc(N(CH3)2)2* + HN(CH3)2*", "note": "Its top is the highest of several saddles.", "rev-vdW-DF2": [0.24, 1.01, 3.2, 5.1, 6.4], "r²SCAN+rVV10": [0.19, 1.06, 2.7, 4.6, 6.0], "optB88-vdW": [0.39, 1.1, 2.2, 4.3, 5.7], "RPBE": [0.05, 0.94, 4.0, 5.7, 7.0], "bonds_at_the_saddle": "Sc–N 2.13 Å, N–H 1.54 Å", "log10_prefactor": 14.0}, {"step": "Sc(N(CH3)2)3* → Sc(N(CH3)2)3(g)", "rev-vdW-DF2": [2.76, 2.76, -8.5, -3.6, -0.1], "r²SCAN+rVV10": [2.94, 2.94, -10.4, -5.2, -1.5], "optB88-vdW": [2.93, 2.93, -10.4, -5.1, -1.4], "RPBE": [0.75, 0.75, 12.9, 13.1, 13.1], "log10_prefactor": 20.7}], "AlH(CH3)2*": [{"step": "AlH(CH3)2* → Al(CH3)2* + H*", "rev-vdW-DF2": [-0.3, 0.0, 12.9, 12.8, 12.8], "r²SCAN+rVV10": [-0.33, 0.0, 12.9, 12.8, 12.8], "optB88-vdW": [-0.31, 0.01, 12.8, 12.8, 12.8], "RPBE": [-0.32, 0.0, 12.9, 12.8, 12.8], "bonds_at_the_saddle": "Al–H 2.07 Å", "log10_prefactor": 12.8}, {"step": "AlH(CH3)2* → AlH(CH3)* + CH3*", "values": "as above"}, {"step": "AlH(CH3)2* → AlH(CH3)2(g)", "rev-vdW-DF2": [1.62, 1.62, 0.7, 3.6, 5.6], "r²SCAN+rVV10": [1.81, 1.81, -1.2, 2.0, 4.2], "optB88-vdW": [1.59, 1.59, 1.1, 3.9, 5.8], "RPBE": [0.89, 0.89, 8.6, 10.1, 11.1], "log10_prefactor": 17.9}], "N(CH3)2*": [{"step": "N(CH3)2* → CH3NCH2* + H*", "rev-vdW-DF2": [-0.46, 0.77, 6.2, 7.4, 8.2], "r²SCAN+rVV10": [-0.55, 0.83, 5.5, 6.8, 7.7], "optB88-vdW": [-0.45, 0.81, 5.7, 7.0, 7.8], "RPBE": [-0.24, 0.92, 4.6, 6.0, 7.0], "bonds_at_the_saddle": "C–H 1.75 Å", "log10_prefactor": 14.1}], "CH3*": [{"step": "CH3* → CH2* + H*", "values": "as above"}, {"step": "CH3* → CH3(g)", "rev-vdW-DF2": [2.17, 2.17, -5.7, -1.9, 0.8], "r²SCAN+rVV10": [2.07, 2.07, -4.6, -1.0, 1.6], "optB88-vdW": [2.15, 2.15, -5.4, -1.6, 1.0], "RPBE": [1.66, 1.66, -0.2, 2.7, 4.6], "log10_prefactor": 17.2}]}, "the_precursor_alone": {"about": "One dose and purge of the precursor on the clean face at 400 °C, in rev-vdW-DF2's simulation.", "gases_given_off_less_taken_up_per_nm2": {"H2(g)": 14, "[Sc(N(CH3)2)3]2(g)": -0.7, "Sc(N(CH3)2)3(g)": -0.15, "C2H4(g)": 0.054, "C2H2(g)": 0.029, "HCN(g)": 0.025, "CH3NCH2(g)": 0.014}, "left_on_each_nm2": {"N*": 4.6, "C2*": 4.2, "C*": 0.7, "Al*": 0.072}, "one_of_its_routes": "4 Al3Sc(s) + [Sc(N(CH3)2)3]2(g) → 6 ScAl2(s) + 18 H2(g) + 6 C2* + 6 N*", "steps": [{"step": "[Sc(N(CH3)2)3]2(g) → 2 Sc(N(CH3)2)3*", "rev-vdW-DF2": [-3.09, 0.0, 3.6, 3.6, 3.6], "r²SCAN+rVV10": [-3.24, 0.0, 3.6, 3.6, 3.6], "optB88-vdW": [-3.27, 0.0, 3.6, 3.6, 3.6], "RPBE": [-0.07, 0.0, -6.4, -7.7, -9.3]}, {"step": "Sc(N(CH3)2)3* → Sc(CH3NCH2)(N(CH3)2)2* + H*", "times": "2", "values": "as above"}, {"step": "Sc(CH3NCH2)(N(CH3)2)2* → Sc(N(CH3)2)2* + CH3NCH2*", "times": "2", "values": "as above"}, {"step": "Sc(N(CH3)2)2* → Sc(CH3NCH2)(N(CH3)2)* + H*", "times": "2", "values": "as above"}, {"step": "Sc(CH3NCH2)(N(CH3)2)* → Sc(N(CH3)2)* + CH3NCH2*", "times": "2", "values": "as above"}, {"step": "Sc(N(CH3)2)* → Sc(CH3NCH2)* + H*", "times": "2", "values": "as above"}, {"step": "Sc(CH3NCH2)* → Sc* + CH3NCH2*", "times": "2", "values": "as above"}, {"step": "CH3NCH2* → CH3NCH* + H*", "times": "6", "values": "as above"}, {"step": "CH3NCH* → CH3N* + CH*", "times": "6", "values": "as above"}, {"step": "CH3N* → CH2N* + H*", "times": "6", "values": "as above"}, {"step": "CH2N* → HCN* + H*", "times": "6", "rev-vdW-DF2": [0.25, 1.0, 3.6, 5.1, 6.3], "r²SCAN+rVV10": [0.11, 1.0, 3.5, 5.1, 6.2], "optB88-vdW": [0.2, 1.02, 3.3, 4.9, 6.1], "RPBE": [0.44, 1.08, 2.7, 4.5, 5.7], "bonds_at_the_saddle": "C–H 1.59 Å", "log10_prefactor": 13.9}, {"step": "HCN* → CH* + N*", "times": "6", "rev-vdW-DF2": [-0.53, 0.59, 7.3, 8.4, 9.1], "r²SCAN+rVV10": [-0.58, 0.62, 7.1, 8.2, 9.0], "optB88-vdW": [-0.65, 0.53, 8.0, 9.0, 9.6], "RPBE": [-0.47, 0.72, 6.0, 7.3, 8.2], "bonds_at_the_saddle": "C–N 2.14 Å", "log10_prefactor": 13.6}, {"step": "2 CH* → C2H2*", "times": "6", "values": "as above"}, {"step": "C2H2* → CHC* + H*", "times": "6", "values": "as above"}, {"step": "CHC* → C2* + H*", "times": "6", "values": "as above"}, {"step": "2 H* → H2*", "times": "18", "values": "as above"}, {"step": "H2* → H2(g)", "times": "18", "values": "as above"}, {"step": "Sc* → Sc(s)", "times": "2", "values": "as above"}, {"step": "Al3Sc(s) → ScAl2(s) + Al*", "times": "4", "reaction_energy_eV": {"rev-vdW-DF2": 0.48, "r²SCAN+rVV10": 0.39, "optB88-vdW": 0.41, "RPBE": 0.42}}, {"step": "1/2 Sc(s) + Al* → 1/2 ScAl2(s)", "times": "4", "reaction_energy_eV": {"rev-vdW-DF2": -0.8, "r²SCAN+rVV10": -0.86, "optB88-vdW": -0.74, "RPBE": -0.82}}]}, "by_thermodynamics": {"about": "Each reactant's most favourable overall reaction by itself or with the film, whatever its rate, among the calculated solids and this network's gases, by rev-vdW-DF2's free energy at 300 °C.", "Sc(N(CH3)2)3": {"reaction": "16/3 Al3Sc(s) + [Sc(N(CH3)2)3]2(g) → 4 Al4C3(s) + 4/3 ScH2(s) + 6 ScN(s) + 50/3 H2(g)", "electronic energy, and free energy at 200, 300 and 400 °C with each gas at 1 bar, in eV": {"rev-vdW-DF2": [-13.16, -24.7, -26.25, -27.86], "r²SCAN+rVV10": [-14.55, -26.09, -27.64, -29.25], "optB88-vdW": [-15.9, -27.44, -28.99, -30.6], "RPBE": [-5.97, -17.51, -19.07, -20.67]}, "agreement": "The functionals agree on the sign at 300 °C, where they differ by up to 9.92 eV, or 39% of its mean size."}, "AlH(CH3)2": {"reaction": "5/9 Al3Sc(s) + AlH(CH3)2(g) → 2/3 Al4C3(s) + 5/9 ScH2(s) + 53/18 H2(g)", "electronic energy, and free energy at 200, 300 and 400 °C with each gas at 1 bar, in eV": {"rev-vdW-DF2": [-0.79, -1.8, -1.91, -2.03], "r²SCAN+rVV10": [-0.9, -1.91, -2.02, -2.13], "optB88-vdW": [-1.01, -2.03, -2.14, -2.25], "RPBE": [0.39, -0.63, -0.74, -0.85]}, "agreement": "The functionals agree on the sign at 300 °C, where they differ by up to 1.40 eV, or 82% of its mean size."}}, "decomposition_in_the_gas": {"method": "Single points in Gaussian bases in our DFT code, on PBE0-D3(BJ) structures, for the single steps that a search with the learned potential OrbMol-v2 found likeliest. Saddles have transition-state theory's rates, and bonds that break without one a ceiling, from rejoining at every collision. The rates are for 10 Pa of the vapour in 100 Pa of N2, and are forward ones alone, so less is lost where the products rejoin. Surfaces, chains and routes of several steps aren't counted, and can be far faster. Against 5 measured rates of silanes' and aluminium alkyls' eliminations at high pressure, the rates were off by a mean factor of 18.1 in ωB97M-V, 19.8 in PBE0-D3(BJ) and 86.0 in r²SCAN-D4. As free-energy barriers, in ωB97M-V, 8 differences between them of over 0.2 eV (0.68 on average) were 29% off, and 100% had the right sign. So ωB97M-V missed our pass mark (tenfold, with differences under 50% off and 85% right in sign). No transition metal's rate was checked, nor the slowing at low pressure. These rates aren't in the simulation.", "Sc(N(CH3)2)3": {"fastest_at_400_°C": "Sc(N(CH3)2)3 → ScH(N(CH3)2)2 + CH3NCH2", "doubts": ["These are the rates of the route through single Sc(N(CH3)2)3 alone, and neither the vapour's rate nor a ceiling on it: at 300 °C it's mostly oligomers, which may decompose far faster by themselves."], "log10 of the calculated channels' forward rate per second at 200, 300 and 400 °C": {"ωB97M-V": [-8.9, -2.8, 1.4], "PBE0-D3(BJ)": [-10.2, -3.9, 0.6], "r²SCAN-D4": [-9.3, -3.1, 1.2], "ωB97M(2)": [-10.0, -3.7, 0.7], "CCSD(T)": [-9.9, -3.6, 0.8]}, "notes_on_the_results": {"doubts": ["The splitting of Sc2(N(CH3)2)6 isn't counted as decomposition. In ωB97M-V, under 0.1% of the formula units in 10 Pa are single Sc(N(CH3)2)3 at 100 °C, and under 0.1% at 400 °C. The total lacks their reactions with each other, and the oligomers' own channels."]}}, "AlH(CH3)2": {"fastest_at_400_°C": "AlH(CH3)2 → AlH(CH3) + CH3", "log10 of a ceiling on the calculated channels' forward rate per second at 200, 300 and 400 °C": {"ωB97M-V": [-20.9, -14.0, -9.5], "PBE0-D3(BJ)": [-19.9, -12.5, -7.8], "r²SCAN-D4": [-18.8, -11.5, -6.9], "ωB97M(2)": [-21.1, -13.9, -9.3], "CCSD(T)": [-20.2, -13.2, -8.7]}, "notes_on_the_results": {"doubts": ["The splitting of Al2H2(CH3)4 or Al3H3(CH3)6 isn't counted as decomposition. In ωB97M-V, under 0.1% of the formula units in 10 Pa are single AlH(CH3)2 at 100 °C, and 99.9% at 400 °C. The total lacks their reactions with each other, and the oligomers' own channels."]}}}}, "simulated_growth": {"about": "Simulated every 25 °C. Growth is the metal's atoms a nm² in the last cycle, and counts from 0.15. It's unlimited, as in chemical vapour deposition, if it's over 30 or if a dose of the precursor by itself still deposits over a quarter as much after 200 to 1,900 s of it, on the shared steps, which lack any traps or routes that this cycle's add. That deposit may then still be changing, by tenfold or more. What one reactant deposits otherwise is named at about that share, and etching is a net loss of the metal. Such rates assume an endless supply of gas. Self-limited growth needn't be saturated, since the cycle may clear the residues that stop a reactant by itself. A window is where growth is self-limited, the metal's share of the deposit is within 9 at.% of the film's, the precursor doesn't go on depositing with its residues, and no foreign solid is named. One is named only if it's favoured at the end of every dose (in unlimited growth, of the precursor's), among the elements and the incomplete set of compounds, nearly all binary, that were calculated. The face also has to hold over one atom a nm² of each of its foreign elements, even if only in whole ligands, so a solid may be favoured within a window too. Of several, the one that gains most for each of its atoms is named, though another may be more stable. All four functionals put every checked deposition from a halide, a carbonyl or RuO4 too far uphill, by about half of its enthalpy's mean size, so a lack of growth, or etching, may be false even where they agree.", "doubt": "Any metal from the precursor by itself grows at this compound face's rates, though it would soon cover the face, so such growth may be false. The precursor's carbon has no sink in the model's main runs, so any that stays shuts the face, and limits the growth by assumption. A lack of deposition by the precursor alone, or a window's upper end, is therefore no sign that it's stable. In the other limit, if its carbon can also become graphite with no barrier, which may be too easy, the precursor alone first goes on depositing at 550 °C in rev-vdW-DF2. Only bare C atoms and chains become graphite, so any other fragments can jam the face, and delay that by over 100 K. Near or below the simulated amounts of N*, DFT's layers rebuild the face or react, so their saturation is unsure, and a real face may go on reacting.", "rev-vdW-DF2": {"outcomes": {"50 °C": "no growth of Al3Sc, with solid ScN favoured", "75 °C": "no growth of Al3Sc, with solid AlN favoured", "100 °C": "no growth of Al3Sc, with solid AlN favoured; the co-reactant by itself, from the clean face, goes on depositing its own metal", "125 to 300 °C": "the cycles deposit an excess of the co-reactant's metal, with solid AlN favoured; the co-reactant by itself, from the clean face, goes on depositing its own metal", "325 to 650 °C": "the cycles deposit an excess of the co-reactant's metal, with solid C favoured; the co-reactant by itself, from the clean face, goes on depositing its own metal"}, "°C": [100, 150, 200, 250, 300, 350, 400], "Sc in a cycle": [0, 0, 0, 0, 0, 0, 0], "Al in a cycle": [0.64, 25, 670, 9800, 81000, 330000, 600000], "Sc from the precursor alone, with no sink for its carbon": [0, 0, 0, 0, 0, 0, 0], "Sc from the precursor alone, if its residues can form solids, and its carbon graphite, with no barrier": [0, 0.019, 0, 0.0078, 0, 0, 0], "atoms from AlH(CH3)2 alone, in one dose after a long exposure of the clean face": [0.54, 25, 670, 9800, 81000, 330000, 600000], "still_changing_in_the_last_cycle": "75 °C", "C left in broken ligands by its first dose": [6.0, 8.7, 9.0, 9.2, 9.2, 9.1, 9.1], "at_100_°C_where_the_cycles_give_no_growth": {"left_on_each_nm2": {"Al*": 14, "Al(CH3)*": 6.9, "CH3N*": 4.1, "CH2*": 1.3}}}, "r²SCAN+rVV10": {"outcomes": {"50 to 100 °C": "no growth of Al3Sc, with solid ScN favoured", "125 °C": "no growth of Al3Sc, with solid AlN favoured", "150 °C": "no growth of Al3Sc, with solid AlN favoured; the co-reactant by itself, from the clean face, goes on depositing its own metal", "175 to 375 °C": "the cycles deposit an excess of the co-reactant's metal, with solid AlN favoured; the co-reactant by itself, from the clean face, goes on depositing its own metal", "400 to 650 °C": "the cycles deposit an excess of the co-reactant's metal, with solid C favoured; the co-reactant by itself, from the clean face, goes on depositing its own metal"}, "°C": [100, 150, 200, 250, 300, 350, 400], "Sc in a cycle": [0, 0, 0, 0, 0, 0, 0], "Al in a cycle": [0.0071, 0.84, 20, 360, 4200, 36000, 220000], "Sc from the precursor alone, with no sink for its carbon": [0.011, 0, 0, 0, 0, 0, 0], "Sc from the precursor alone, if its residues can form solids, and its carbon graphite, with no barrier": [0.011, 0, 0.022, 0, 0.022, 0, 0], "atoms from AlH(CH3)2 alone, in one dose after a long exposure of the clean face": [0, 0.59, 20, 360, 4200, 36000, 220000], "C left in broken ligands by its first dose": [5.8, 7.6, 8.5, 8.8, 9.0, 8.9, 8.8], "at_150_°C_where_the_cycles_give_no_growth": {"left_on_each_nm2": {"Al*": 14, "Al(CH3)*": 7.7, "N*": 3.3, "C2H2*": 2.0}}}, "optB88-vdW": {"outcomes": {"50 to 75 °C": "no growth of Al3Sc, with solid AlN favoured", "100 °C": "no growth of Al3Sc, with solid AlN favoured; the co-reactant by itself, from the clean face, goes on depositing its own metal", "125 to 425 °C": "the cycles deposit an excess of the co-reactant's metal, with solid AlN favoured; the co-reactant by itself, from the clean face, goes on depositing its own metal", "450 to 650 °C": "the cycles deposit an excess of the co-reactant's metal, with solid C favoured; the co-reactant by itself, from the clean face, goes on depositing its own metal"}, "°C": [100, 150, 200, 250, 300, 350, 400], "Sc in a cycle": [0, 0, 0, 0, 0, 0, 0], "Al in a cycle": [0.63, 31, 780, 8600, 38000, 87000, 130000], "Sc from the precursor alone, with no sink for its carbon": [0, 0, 0, 0, 0, 0, 0], "Sc from the precursor alone, if its residues can form solids, and its carbon graphite, with no barrier": [0, 0.017, 0, 0.014, 0, 0, 0], "atoms from AlH(CH3)2 alone, in one dose after a long exposure of the clean face": [0.61, 31, 780, 8600, 38000, 87000, 130000], "still_changing_in_the_last_cycle": "75 °C", "C left in broken ligands by its first dose": [5.9, 8.6, 8.9, 9.2, 9.2, 9.1, 9.1], "at_100_°C_where_the_cycles_give_no_growth": {"left_on_each_nm2": {"Al*": 14, "Al(CH3)*": 6.2, "CH3N*": 4.2, "CH2*": 2.4}}}, "RPBE": {"outcomes": {"50 to 100 °C": "no growth of Al3Sc", "125 °C": "no growth of Al3Sc, with solid C favoured", "150 °C": "no growth of Al3Sc, with solid C favoured; the co-reactant by itself, from the clean face, goes on depositing its own metal", "175 °C": "the cycles deposit an excess of the co-reactant's metal, with solid C favoured; the co-reactant by itself, from the clean face, goes on depositing its own metal", "200 to 650 °C": "the cycles deposit an excess of the co-reactant's metal, with solid C favoured; the co-reactant by itself, from the clean face, goes on depositing its own metal; the precursor by itself deposits more if its residues can form Sc2C"}, "°C": [100, 150, 200, 250, 300, 350, 400], "Sc in a cycle": [0, 0.019, 0.012, 0.017, 0.0081, 0.0058, 0.0053], "Al in a cycle": [0, 0.38, 11, 120, 1000, 2400, 5100], "Sc from the precursor alone, with no sink for its carbon": [0.013, 0.019, 0.015, 0, 0.02, 0.015, 0.015], "the same if its residues can form solids": [0.013, 0.019, 0.64, 3.5, 5.1, 4.1, 3.2], "Sc from the precursor alone, if its residues can form solids, and its carbon graphite, with no barrier": [0.013, 0.019, 0.68, 3.5, 5.2, 4.1, 3.2], "atoms from AlH(CH3)2 alone, in one dose after a long exposure of the clean face": [0, 0.26, 11, 120, 1000, 2400, 5100], "still_changing_in_the_last_cycle": "175 °C", "C left in broken ligands by its first dose": [0.011, 0.042, 0.079, 0.098, 0.15, 0.13, 0.15], "at_150_°C_where_the_cycles_give_no_growth": {"left_on_each_nm2": {"Al*": 14, "Al(CH3)*": 6.7, "CH2*": 0.6, "CH3N*": 0.22}, "most_limiting_step": "Sc(CH3NCH2)(N(CH3)2)* → Sc(N(CH3)2)* + CH3NCH2*, in the dose and purge of Sc(N(CH3)2)3. Its barrier on the bare face is 1.03 eV. Made ten times faster both ways, it raises the growth a few cycles later from 0.018 to 0.12, the most of 24 tried that pile up no residue. Over the last 20 of 200 more cycles the mean growth is 0.036 with that haste, and 0.012 without."}}, "rev-vdW-DF2, if every adsorbate crowds every other": {"50 °C": "no growth of Al3Sc, with solid Al4C3 favoured", "75 °C": "no growth of Al3Sc, with solid AlN favoured", "100 to 150 °C": "no growth of Al3Sc, with solid AlN favoured; the co-reactant by itself, from the clean face, goes on depositing its own metal", "175 to 400 °C": "the cycles deposit an excess of the co-reactant's metal, with solid AlN favoured; the co-reactant by itself, from the clean face, goes on depositing its own metal", "425 to 475 °C": "the cycles deposit an excess of the co-reactant's metal, off the film's composition, with solid AlN favoured; the co-reactant by itself, from the clean face, goes on depositing its own metal", "500 to 550 °C": "the cycles deposit an excess of the co-reactant's metal, off the film's composition, with solid C favoured; the co-reactant by itself, from the clean face, goes on depositing its own metal", "575 °C": "the cycles deposit an excess of the co-reactant's metal, off the film's composition, with solid C favoured; the co-reactant by itself, from the clean face, goes on depositing its own metal; the precursor by itself deposits more if its residues can form Sc2C3", "600 °C": "unlimited growth, off the film's composition, with solid AlN favoured; a dose converts or removes nearly all of the main solid within reach, so the amounts may depend on that assumed depth; the co-reactant by itself, from the clean face, goes on depositing its own metal; the precursor by itself deposits more if its residues can form Sc2C3", "625 to 650 °C": "unlimited growth, off the film's composition, with solid ScN favoured; a dose converts or removes nearly all of the main solid within reach, so the amounts may depend on that assumed depth; the co-reactant by itself, from the clean face, goes on depositing its own metal; the precursor by itself deposits more if its residues can form Sc2C3"}}, "one_simulated_cycle": {"about": "Cycle 100 of rev-vdW-DF2's simulation at 400 °C, on each nm². Only the largest amounts are given.", "doses": [{"dose": "Sc(N(CH3)2)3", "gases_given_off_less_taken_up": {"H2(g)": 0.023, "CH3(g)": 0.014, "Al(CH3)3(g)": 0.0059}, "left_after_its_purge": {"Al*": 14, "C2*": 6.6, "C*": 0.53, "N*": 0.12, "Al(CH3)*": 0.12}, "change_in_solids": {"Al(s)": 0.044}}, {"dose": "AlH(CH3)2", "gases_given_off_less_taken_up": {"AlH(CH3)2(g)": -1800000, "Al(CH3)3(g)": 1200000, "H2(g)": 900000, "[AlH(CH3)2]2(g)": -5800, "C2H2(g)": 4000, "C2H4(g)": 670, "CH3(g)": 220}, "left_after_its_purge": {"Al*": 14, "C2*": 6.5, "C*": 0.57, "Al(CH3)*": 0.17, "N*": 0.11}, "change_in_solids": {"Al(s)": 600000}}]}, "simulated_window_up_to_400_°C": {"rev-vdW-DF2": "none", "r²SCAN+rVV10": "none", "optB88-vdW": "none", "RPBE": "none", "agreement": "No functional has one.", "rev-vdW-DF2, if every adsorbate crowds every other": "none"}}